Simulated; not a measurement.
{"formula": "Y5Pt2Bi", "space_group": "I4/mcm", "property": "Bader charges", "method": {"name": "r²SCAN, with Bader's analysis of an all-electron density by linearised augmented plane waves (LAPW), on the structure that was relaxed by PAW", "program": "The DFT code, after a first analysis in the DFT code", "known_error": "LAPW is used since a first analysis by PAW showed a very flat density between the atoms. There a small change of the density can create, remove or multiply the electrons outside the atoms, and the DFT code warns that even a small error or strain can change an atom's charge by over 1 e. We give no figure for LAPW's own error, and these values are for one functional, one volume and one k-mesh, and for its default basis. A larger basis can still change or remove a faint maximum."}, "notes": ["Sites are numbered by element in the order of the structure's list, and are given only where an element's atoms differ by 0.05 e or more.", "A Bader charge is not an oxidation state: in a salt it's usually smaller, and in an alloy it also counts how the atoms share the space.", "Our own script averages the atoms' charges, and gives any maximum of the density on a bond between two like atoms of a non-metal or metalloid to those atoms.", "Electrons between the atoms, as in an electride, count as an atom's unless the density has a maximum there.", "The values leave out spin–orbit coupling."], "values": {"mean_charges_e": {"Y": 1.48, "Pt": -2.58, "Bi": -2.09}, "charges_of_unlike_sites_e": {"Y1": 1.54, "Y2": 1.46}, "mean_basin_volumes_Å3": {"Y": 18.6, "Pt": 34.9, "Bi": 45.4}, "electrons_outside_the_atoms_per_formula_unit": 0.15}, "structure": {"cell": {"a": 7.843, "c": 13.654}, "sites": [["Y", "4c", 0, 0, 0], ["Y", "16l", 0.1555, 0.6555, 0.1361], ["Pt", "8h", 0.3609, 0.8609, 0], ["Bi", "4a", 0, 0, 0.25]], "relaxed_in": "r²SCAN", "starting_structure": "a calculated one from the Materials Project"}, "ground_state": {"method": "r²SCAN", "program": "dft", "energy_above_hull_meV_per_atom": 8, "magnetic_order": "none"}, "notes_on_the_results": {"notes": ["The density has maxima away from the nuclei, whose 0.15 electrons per formula unit belong to no atom.", "Those maxima are faint: on the way to a nearby nucleus the density falls by at most 0.43%. The charges of a formula unit's atoms add up to the electrons outside the atoms, and so depend on them too.", "No other run in this record confirms LAPW's figures."]}, "run_times": {"this_property": ["r²SCAN single point with Bader charges (16 atoms, 245 k-points): 15 s on 16 vCPUs (AMD EPYC).", "r²SCAN all-electron LAPW single point with Bader charges (16 atoms, 245 k-points): 4.8 min on 4 vCPUs (Intel Xeon).", "Together these used 23 vCPU-minutes."]}}